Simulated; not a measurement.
{"formula": "Ag2GeS3", "space_group": "Cc", "property": "surface energy and band edges", "of": {"face": "(0 1 0)", "termination": "S, with GeS at 0.18 Å beneath it as cut"}, "method": {"name": "r²SCAN on a slab, with HSE06 for the band edges that are marked so", "program": "dft", "known_error": "In our tests on ten faces, ionisation energies were on average 0.4 eV off in HSE06 and 0.8 in r²SCAN, and up to 1.1 and 1.7 too low (MgO), and seven faces' affinities 0.3 and 0.4 eV off on average, and up to 0.9 and 1.2; the surface energy is untested."}, "notes": ["The cut breaks 4.6 Ag–S (2.56 Å) and 4.6 Ge–S (2.31 Å) bonds per nm², for the two new faces together.", "The slab is bare and stoichiometric. A learned potential (PET-OMat) chose its cut and starting positions, from which r²SCAN relaxed it, with its middle held. A reconstruction may have been missed.", "The remaining notes are on the crystal's structure and ground state.", "r²SCAN puts Cu's and Ag's filled d levels too high, so such a compound's gap is typically 0.6 to 1.1 eV too narrow, and can close."], "caution": "The crystal's structure or ground state is in some doubt; see the notes after the results.", "values": {"surface_energy_J_per_m2": 0.38, "ionisation_energy_eV": 5.64, "electron_affinity_eV": 4.76, "ionisation_energy_hse06_eV": 6.07, "electron_affinity_hse06_eV": 4.53, "gap_at_face_eV": 0.88, "tensile_surface_stress_averaged_over_directions_N_per_m": 0.7, "outer_atoms_move_out_from_slab_middle_A": {"S": 0.18}}, "structure": {"cell": {"a": 6.739, "b": 12.371, "c": 6.639, "beta": 105.44}, "sites": [["Ag", "4a", 0, 0.0971, 0], ["Ag", "4a", 0.0213, 0.2593, 0.5112], ["Ge", "4a", 0.4751, 0.0804, 0.4801], ["S", "4a", 0.1058, 0.4334, 0.3427], ["S", "4a", 0.1252, 0.2753, 0.9027], ["S", "4a", 0.1406, 0.0812, 0.3997]], "relaxed_in": "r²SCAN", "starting_structure": "a calculated one from the Open Quantum Materials Database", "slab": {"atoms": 36, "thickness_A": 18.6, "surface_cell": {"a": 6.64, "b": 6.74, "gamma": 105.4}}}, "ground_state": {"method": "r²SCAN", "program": "dft", "energy_above_hull_meV_per_atom": 7, "magnetic_order": "none"}, "notes_on_the_results": {"notes": ["Another cut of this face gives 0.43 J/m².", "The remaining notes are on the crystal's structure and ground state.", "Started from a learned potential's guess instead, DFT relaxes the crystal into another form, with space group Cc and 21.77 Å³ per atom, which is 7 meV per atom lower.", "The crystal lies 7 meV per atom above another structure of this formula, one from our own calculations in space group Cc too but with its atoms arranged differently."]}, "run_times": {"this_property": ["The learned potential PET-OMat, first guess at the structure, which DFT may not use (12 atoms): 8 s on 4 vCPUs (AMD EPYC).", "The learned potential PET-OMat, screening and relaxations of candidate slabs, 5 runs (at most 128 atoms): from 57 s (1 face) to 6.2 min (14 faces) on 16 vCPUs (AMD EPYC), summing to 13 min.", "r²SCAN single point, 25 runs: from 19 s (24 atoms, 25 k-points, cell with vacuum) to 8.7 min (120 atoms, 30 k-points, cell with vacuum) on 16 vCPUs (AMD EPYC), summing to 43 min.", "r²SCAN single point, 7 runs: from 20 s (24 atoms, 9 k-points, cell with vacuum) to 48 s (12 atoms, 160 k-points) on 4 vCPUs (AMD EPYC), summing to 3.8 min.", "r²SCAN relaxation in a fixed cell, 4 runs (16 k-points, cell with vacuum): from 30 s (24 atoms, 7 steps) to 58 s (36 atoms, 8 steps) on 16 vCPUs (AMD EPYC), summing to 2.6 min.", "r²SCAN single point with band energies, 2 runs (36 atoms, 25 k-points, bands at 20 k-points, cell with vacuum): 53 to 54 s each on 16 vCPUs (AMD EPYC).", "r²SCAN single point with band energies, 2 runs (12 atoms, bands at 1 k-point): 16 s (4×4×4 k-mesh) and 17 s (80 k-points) on 4 vCPUs (AMD EPYC).", "HSE06 single point with band energies (12 atoms, 4×4×4 k-mesh, bands at 1 k-point): 32 s on 16 vCPUs (AMD EPYC).", "HSE06 single point, 2 runs (24 atoms, 9 k-points, cell with vacuum): 59 s to 1.9 min each on 16 vCPUs.", "Together these used 17 vCPU-hours.", "These runs were for 10 cuts of its faces together."]}}